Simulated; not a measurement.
{"formula": "TiNb3Ga4", "space_group": "Pmn2_1", "property": "electric field gradients and quadrupole couplings", "method": {"name": "r²SCAN", "program": "dft", "known_error": "In our tests on 74 crystals, 83 quadrupole couplings of various elements lay typically 10% from the measured ones, and within 25% four times in five, though small ones can be far off."}, "notes": ["The gradients are for atoms at rest. Vzz is the tensor's principal value of largest size. A coupling is the size of eQVzz/h, for the isotope's tabulated quadrupole moment Q (Stone, IAEA, INDC(NDS)-0833, 2021). A site's number counts its element's sites in the structure's order."], "caution": "Some of these results are doubtful; see the notes after them.", "structure": {"cell": {"a": 8.593, "b": 5.488, "c": 5.489}, "sites": [["Ti", "2a", 0, 0.0243, 0], ["Nb", "2a", 0, 0.478, 0.4531], ["Nb", "4b", 0.2499, 0.2517, 0.7251], ["Ga", "2a", 0, 0.5173, 0.9584], ["Ga", "2a", 0, 0.9829, 0.4934], ["Ga", "4b", 0.2341, 0.7533, 0.7253]], "relaxed_in": "r²SCAN", "starting_structure": "a calculated one from the Alexandria database"}, "values": {"sites": {"Ti": {"Vzz_1e21_V_per_m2": 3.96, "asymmetry": 0.63, "isotope": "49Ti", "quadrupole_coupling_size_MHz": 23.6, "highest_NQR_line_MHz": 4.85}, "Nb1": {"Vzz_1e21_V_per_m2": 5.57, "asymmetry": 0.56, "isotope": "93Nb", "quadrupole_coupling_size_MHz": 43.1, "highest_NQR_line_MHz": 7.0}, "Nb2": {"Vzz_1e21_V_per_m2": -1.96, "asymmetry": 0.07, "isotope": "93Nb", "quadrupole_coupling_size_MHz": 15.1, "highest_NQR_line_MHz": 2.52}, "Ga1": {"Vzz_1e21_V_per_m2": -7.41, "asymmetry": 0.75, "Vzz_axis": "at 59° to its shortest bond (to Ti)", "isotope": "69Ga", "quadrupole_coupling_size_MHz": 30.7, "highest_NQR_line_MHz": 16.7}, "Ga2": {"Vzz_1e21_V_per_m2": -7.57, "asymmetry": 0.8, "Vzz_axis": "at 84° to its shortest bond (to Ga)", "isotope": "69Ga", "quadrupole_coupling_size_MHz": 31.3, "highest_NQR_line_MHz": 17.2}, "Ga3": {"Vzz_1e21_V_per_m2": 6.61, "asymmetry": 0.06, "Vzz_axis": "along a", "isotope": "69Ga", "quadrupole_coupling_size_MHz": 27.3, "highest_NQR_line_MHz": 13.7}}}, "ground_state": {"method": "r²SCAN", "program": "dft", "energy_above_hull_meV_per_atom": 110, "magnetic_order": "none"}, "notes_on_the_results": {"notes": ["By Löwdin's projections, Ga1's p orbital along the axis of Vzz holds 0.89 electrons, and the two across it 0.71 each on average; Ga2's p orbital along the axis of Vzz holds 0.89 electrons, and the two across it 0.71 each on average; Ga3's p orbital along the axis of Vzz holds 0.72 electrons, and the two across it 0.82 each on average. These counts move charge from anions to cations, so they compare only between sites with like neighbours, and to about 0.03 electron. In our tests an imbalance of under 0.2 electron followed the gradient poorly.", "At Ti, Nb1 and Nb2, a coarser mesh of k-points may change the gradient by up to a quarter, or by 0.04 × 10²¹ V/m² where it is small."]}, "run_times": {"this_property": ["r²SCAN single point with electric field gradients, 2 runs (16 atoms): 31 s (392 k-points) and 70 s (756 k-points) on 16 vCPUs (Intel Xeon).", "r²SCAN single point (16 atoms, 392 k-points): 47 s on 16 vCPUs (Intel Xeon).", "Together these used 39 vCPU-minutes."]}}